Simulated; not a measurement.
{"formula": "C12H6F4", "space_group": "P-1", "property": "Bader charges", "method": {"name": "r²SCAN+rVV10, with Bader's analysis of an all-electron density by linearised augmented plane waves (LAPW), on the structure that was relaxed by PAW", "program": "dft", "known_error": "We give no figure for the error by LAPW, which is used since the crystal has a C–C bond under 1.3 Å. How the electrons of a short C–C bond, triple or double, are divided between its two carbons is sensitive to the method and the basis, so those carbons' own charges are less sure than an element's mean."}, "notes": ["Sites are numbered by element in the order of the structure's list, and are given only where an element's atoms differ by 0.05 e or more.", "A Bader charge is not an oxidation state: in a salt it's usually smaller, and in an alloy it also counts how the atoms share the space.", "Our own script averages the atoms' charges, and gives any maximum of the density on a bond between two like atoms of a non-metal or metalloid to those atoms.", "The remaining notes are on the crystal's structure and ground state.", "In a crystal of molecules, the gap in r²SCAN+rVV10 was typically 35 to 45% narrower than by G₀W₀ in our tests."], "structure": {"cell": {"a": 5.028, "b": 6.92, "c": 7.423, "alpha": 107.97, "beta": 99.44, "gamma": 107.31}, "sites": [["C", "2i", 0.0719, 0.3208, 0.1528], ["C", "2i", 0.2113, 0.8387, 0.9235], ["C", "2i", 0.3158, 0.457, 0.2205], ["C", "2i", 0.3486, 0.9448, 0.1264], ["C", "2i", 0.3728, 0.9009, 0.8001], ["C", "2i", 0.3907, 0.384, 0.6998], ["H", "2i", 0.2954, 0.3634, 0.818], ["H", "2i", 0.2534, 0.435, 0.6091], ["H", "2i", 0.3844, 0.2252, 0.6057], ["F", "2i", 0.2048, 0.9007, 0.2538], ["F", "2i", 0.2566, 0.8056, 0.6046]], "relaxed_in": "r²SCAN+rVV10", "starting_structure": "a measured one from the Crystallography Open Database"}, "values": {"mean_charges_e": {"C": 0.19, "H": 0.07, "F": -0.68}, "charges_of_unlike_sites_e": {"C1": -0.03, "C2": 0.13, "C3": -0.27, "C4": 0.62, "C5": 0.61, "C6": 0.1}, "mean_basin_volumes_Å3": {"C": 10.6, "H": 6.1, "F": 15.0}}, "ground_state": {"method": "r²SCAN+rVV10", "program": "dft", "energy_above_hull_meV_per_atom": 440, "magnetic_order": "none"}, "notes_on_the_results": {"notes": ["The remaining notes are on the crystal's structure and ground state.", "Its volume ends 7% smaller than in the measured structure from which it began. The calculation leaves out thermal and zero-point expansion."]}, "run_times": {"this_property": ["r²SCAN+rVV10 all-electron LAPW single point with Bader charges (22 atoms, 200 k-points): 1.8 min on 16 vCPUs (Intel Xeon)."]}}